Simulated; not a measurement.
{"formula": "Sr4Ca3Zn2", "space_group": "C2/m", "property": "magnetic ground state among collinear orders", "method": {"name": "r²SCAN", "program": "dft", "known_error": "On metals with no moment on V to Ni or in an f shell in our tests, it told rightly whether a magnet has a net moment or is an antiferromagnet in 4 of 7, gave moments to 7 of 18 that have no magnetic order, and made weak magnets' moments several times too large. Its competing phases and elements may have used any of our builds. Put on one zero, their energies agreed within 0.13 meV per atom in nine of ten, but about one magnetic run in fifty ended in another state."}, "notes": ["The moments are spins alone, and a site's is that within a sphere whose radius is about 0.4 of its atom's shortest bond.", "A label such as Sr2 counts that element's sites, in the structure's order.", "r²SCAN can give a metal moments that are too large, or that the real one lacks, and can choose the wrong order."], "caution": "Some of these results are doubtful; see the notes after them.", "values": {"magnetic_order": "ferromagnetic", "kind_of_order_is_decided_in_this_method": false, "net_moment_μB_per_formula_unit": 0.59, "magnetisation_T": 0.018, "site_moments_μB": {"Sr2": -0.03, "Ca2": 0.04, "Zn": 0.15}, "spin_polarisation_at_fermi_level_percent": -18, "list_of_orders": [{"order": "parallel spins", "energy_meV_per_magnetic_atom": 0}, {"order": "parallel spins (0.1 μB on Zn)", "energy_meV_per_magnetic_atom": 11.5}, {"order": "no moments", "energy_meV_per_magnetic_atom": 68}]}, "structure": {"cell": {"a": 19.21, "b": 4.292, "c": 10.147, "beta": 116.05}, "sites": [["Sr", "4i", 0.2298, 0, 0.1488], ["Sr", "4i", 0.378, 0, 0.6225], ["Ca", "2a", 0, 0, 0], ["Ca", "4i", 0.073, 0, 0.6982], ["Zn", "4i", 0.3974, 0, 0.0678]], "relaxed_in": "r²SCAN", "starting_structure": "a calculated one from the Alexandria database"}, "ground_state": {"method": "r²SCAN", "program": "dft", "energy_above_hull_meV_per_atom": 42}, "notes_on_the_results": {"notes": ["A rougher run with slight opposed spins ended close enough in energy to parallel spins that those may not be the lowest, so the kind of order isn't decided.", "By their coarse meshes of k-points, the list's energies can be several meV off.", "The polarisation is averaged over about 0.1 eV, and is negative since it favours the minority spin.", "This is the lowest state found from 14 collinear starts. The list's distances and energies, per Zn, are from rougher runs with fewer k-points, on the structure relaxed from parallel spins. With the two compared states relaxed and with the full k-points, the best other state lies 57 meV per Zn higher. One rougher run, whose opposed spins are slight within the atomic spheres, ended 15.0 meV per Zn above parallel spins, and isn't counted among the other states. So parallel spins may lead by less or not at all."]}}